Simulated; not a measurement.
{"formula": "BaMnNiAs2", "space_group": "I-4m2", "property": "band gap", "method": {"name": "HSE06, without phonons or spin–orbit coupling", "program": "dft", "known_error": "In our tests HSE06 and r²SCAN disagreed on which magnets are half-metals, as on Co₂MnSi and Co₂FeSi, and we have no test of one spin's gap against measurement."}, "notes": ["The run keeps the crystal's symmetry, so it could miss a gap that needs orbitals or charges to order.", "HSE06 exaggerates a metal's splitting of the spins, and can make a half-metal of one that really has no such gap, or no moments.", "The remaining notes are on the crystal's structure and ground state.", "r²SCAN can give a metal moments that are too large, or that the real one lacks, and can choose the wrong order."], "values": {"band_gap_eV": 0.0, "gap_of_one_spin_eV": 1.21}, "structure": {"cell": {"a": 4.074, "c": 12.901}, "sites": [["Ba", "2a", 0, 0, 0], ["Mn", "2c", 0, 0.5, 0.25], ["Ni", "2d", 0, 0.5, 0.75], ["As", "4e", 0, 0, 0.353]], "relaxed_in": "r²SCAN", "starting_structure": "a calculated one from the Open Quantum Materials Database"}, "ground_state": {"method": "r²SCAN", "program": "dft", "energy_above_hull_meV_per_atom": 52, "band_gap_eV": 0.0, "magnetic_order": "ferrimagnetic"}, "notes_on_the_results": {"notes": ["It is a half-metal in HSE06: the minority spin has a gap of 1.21 eV, with the Fermi level about 0.6 eV above the gap's lower edge.", "In r²SCAN it is a half-metal too."]}, "run_times": {"this_property": ["HSE06 single point with band energies (5 atoms, 147 k-points, bands at 11 k-points, spin-polarised): 47 s on 16 vCPUs (AMD EPYC).", "HSE06 single point (5 atoms, 147 k-points, spin-polarised): 31 s on 16 vCPUs (AMD EPYC).", "Together these used 21 vCPU-minutes."]}}